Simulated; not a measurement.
{"series": "AlN with 3n Mg on cation sites and n anion vacancies, in a cell of 48 formula units, stress-free", "what_changes": "the number n", "about": "These values are gathered from the members' own records, and the series may have further members that aren't given here. A pair of members is compared in the methods that have both. The methods disagree on it if two put it in opposite orders, each by more than any stated margin, and it's otherwise too close to tell if one is within that margin. Signs are counted likewise. A percentage is null where the mean size is within the margin. Agreement between methods doesn't show that they're right.", "quantities": [{"quantity": "the rock salt phase's energy over the wurtzite phase's, in meV per formula unit", "methods_and_checks": ["DFT, from structures that the learned potential PET-MAD proposed. Each semilocal functional has its own relaxations, and any other method is a single point on those of r²SCAN+rVV10. Rock salt's cations are always quasi-random. The nearest checks against measurements follow, for r²SCAN+rVV10. The dopant's share past which rock salt is lower than wurtzite, against where it first appears in films: 33% off on 4 values (mark 25%). This missed our marks. It's 49% against 35 to 40% in AlScN, 37% against 58% in ZnMgO, and 19% against 30% in AlCrN."], "members": [{"member": "n = 0 (Al48N48)", "r²SCAN+rVV10": 300.9, "r²SCAN": 342.2, "PBEsol": 208.7, "LDA": 194.0, "HSE06": 290.4, "RPA@r²SCAN": 313.4}, {"member": "n = 1 (Al45Mg3N47)", "r²SCAN+rVV10": 228.0, "r²SCAN": 268.8, "PBEsol": 145.9, "LDA": 129.6, "HSE06": 223.7}, {"member": "n = 2 (Al42Mg6N46)", "r²SCAN+rVV10": 195.3, "r²SCAN": 234.7, "PBEsol": 123.8, "LDA": 106.4, "HSE06": 196.8}, {"member": "n = 3 (Al39Mg9N45)", "r²SCAN+rVV10": 134.6, "r²SCAN": 173.0, "PBEsol": 73.5, "LDA": 55.5, "HSE06": 140.3}], "agreement": {"margin": 2.0, "all methods": {"on_each_member's_sign": {"agree": 4, "disagree": 0}, "on_each_pair's_order": {"agree": 6, "disagree": 0}}, "r²SCAN against r²SCAN+rVV10": {"on_each_member's_sign": {"agree": 4, "disagree": 0}, "on_each_pair's_order": {"agree": 6, "disagree": 0}, "mean_difference": 40.0, "mean_absolute_difference_as_percent_of_the_mean_size": 18.6, "mean_absolute_difference_in_changes_between_members_as_percent_of_their_mean_size": 1.9}, "PBEsol against r²SCAN+rVV10": {"on_each_member's_sign": {"agree": 4, "disagree": 0}, "on_each_pair's_order": {"agree": 6, "disagree": 0}, "mean_difference": -76.7, "mean_absolute_difference_as_percent_of_the_mean_size": 35.7, "mean_absolute_difference_in_changes_between_members_as_percent_of_their_mean_size": 19.5}, "LDA against r²SCAN+rVV10": {"on_each_member's_sign": {"agree": 4, "disagree": 0}, "on_each_pair's_order": {"agree": 6, "disagree": 0}, "mean_difference": -93.3, "mean_absolute_difference_as_percent_of_the_mean_size": 43.5, "mean_absolute_difference_in_changes_between_members_as_percent_of_their_mean_size": 17.5}, "HSE06 against r²SCAN+rVV10": {"on_each_member's_sign": {"agree": 4, "disagree": 0}, "on_each_pair's_order": {"agree": 6, "disagree": 0}, "mean_difference": -1.9, "mean_absolute_difference_as_percent_of_the_mean_size": 2.6, "mean_absolute_difference_in_changes_between_members_as_percent_of_their_mean_size": 10.2}}}, {"quantity": "the wurtzite phase's gap, in eV", "methods_and_checks": ["DFT, from structures that the learned potential PET-MAD proposed. Each semilocal functional has its own relaxations, and any other method is a single point on those of r²SCAN+rVV10. The gap counts a defect's level. The nearest checks against measurements follow. The HSE06 gap, against AlScN, AlBN, AlYN and ZnMgO films: 12% off on 13 values (mark 10%); the changes are 39% off; 7 of 8 go the right way. This missed our marks."], "members": [{"member": "n = 0 (Al48N48)", "r²SCAN+rVV10": 4.89, "r²SCAN": 4.9, "PBEsol": 4.11, "LDA": 4.42, "HSE06": 5.63, "G₀W₀@r²SCAN": 6.42}, {"member": "n = 1 (Al45Mg3N47)", "r²SCAN+rVV10": 1.8, "r²SCAN": 1.9, "PBEsol": 1.46, "LDA": 1.48, "HSE06": 2.53}, {"member": "n = 2 (Al42Mg6N46)", "r²SCAN+rVV10": 1.2, "r²SCAN": 1.28, "PBEsol": 0.85, "LDA": 0.91, "HSE06": 1.85}, {"member": "n = 3 (Al39Mg9N45)", "r²SCAN+rVV10": 1.32, "r²SCAN": 1.4, "PBEsol": 0.97, "LDA": 1.02, "HSE06": 1.99}], "agreement": {"margin": 0.03, "all methods": {"on_each_member's_sign": {"agree": 4, "disagree": 0}, "on_each_pair's_order": {"agree": 6, "disagree": 0}}, "r²SCAN against r²SCAN+rVV10": {"on_each_member's_sign": {"agree": 4, "disagree": 0}, "on_each_pair's_order": {"agree": 6, "disagree": 0}, "mean_difference": 0.0675, "mean_absolute_difference_as_percent_of_the_mean_size": 2.9, "mean_absolute_difference_in_changes_between_members_as_percent_of_their_mean_size": 2.3}, "PBEsol against r²SCAN+rVV10": {"on_each_member's_sign": {"agree": 4, "disagree": 0}, "on_each_pair's_order": {"agree": 6, "disagree": 0}, "mean_difference": -0.455, "mean_absolute_difference_as_percent_of_the_mean_size": 19.8, "mean_absolute_difference_in_changes_between_members_as_percent_of_their_mean_size": 11.4}, "LDA against r²SCAN+rVV10": {"on_each_member's_sign": {"agree": 4, "disagree": 0}, "on_each_pair's_order": {"agree": 6, "disagree": 0}, "mean_difference": -0.345, "mean_absolute_difference_as_percent_of_the_mean_size": 15.0, "mean_absolute_difference_in_changes_between_members_as_percent_of_their_mean_size": 4.8}, "HSE06 against r²SCAN+rVV10": {"on_each_member's_sign": {"agree": 4, "disagree": 0}, "on_each_pair's_order": {"agree": 6, "disagree": 0}, "mean_difference": 0.698, "mean_absolute_difference_as_percent_of_the_mean_size": 30.3, "mean_absolute_difference_in_changes_between_members_as_percent_of_their_mean_size": 2.9}}}, {"quantity": "the barrier to uniform reversal by the layered hexagonal structure, in meV per formula unit", "methods_and_checks": ["DFT, from structures that the learned potential PET-MAD proposed. Each semilocal functional has its own relaxations, and any other method is a single point on those of r²SCAN+rVV10. A barrier is its top over the starting state, so it leaves out the larger climb from any lower structure on the way. Barriers have no measured values. The nearest checks against measurements follow, for r²SCAN+rVV10. The steepest slope of a uniform reversal's energy against its polarisation, in stress-free cells, against alloy films' coercive fields: 4.0 times as large on 9 values (mark 50%). This missed our marks. In clamped AlScN it's 6 times. Films switch by nuclei and moving walls. That slope's relative changes, against those of coercive fields: the changes are 39% off; 12 of 14 go the right way. This met our marks."], "members": [{"member": "n = 0 (Al48N48)", "r²SCAN+rVV10": 226.2, "r²SCAN": 234.8, "PBEsol": 194.5, "LDA": 194.1, "HSE06": 223.6, "RPA@r²SCAN": 243.0}, {"member": "n = 1 (Al45Mg3N47)", "r²SCAN+rVV10": 168.2, "r²SCAN": 176.8, "PBEsol": 142.6, "LDA": 141.0, "HSE06": 168.0}, {"member": "n = 2 (Al42Mg6N46)", "r²SCAN+rVV10": 146.8, "r²SCAN": 155.4, "PBEsol": 125.0, "LDA": 122.6, "HSE06": 148.8}, {"member": "n = 3 (Al39Mg9N45)", "r²SCAN+rVV10": 97.7, "r²SCAN": 106.1, "PBEsol": 81.9, "LDA": 78.4, "HSE06": 101.1}], "agreement": {"margin": 2.0, "all methods": {"on_each_member's_sign": {"agree": 4, "disagree": 0}, "on_each_pair's_order": {"agree": 6, "disagree": 0}}, "r²SCAN against r²SCAN+rVV10": {"on_each_member's_sign": {"agree": 4, "disagree": 0}, "on_each_pair's_order": {"agree": 6, "disagree": 0}, "mean_difference": 8.55, "mean_absolute_difference_as_percent_of_the_mean_size": 5.4, "mean_absolute_difference_in_changes_between_members_as_percent_of_their_mean_size": 0.1}, "PBEsol against r²SCAN+rVV10": {"on_each_member's_sign": {"agree": 4, "disagree": 0}, "on_each_pair's_order": {"agree": 6, "disagree": 0}, "mean_difference": -23.7, "mean_absolute_difference_as_percent_of_the_mean_size": 14.9, "mean_absolute_difference_in_changes_between_members_as_percent_of_their_mean_size": 12.7}, "LDA against r²SCAN+rVV10": {"on_each_member's_sign": {"agree": 4, "disagree": 0}, "on_each_pair's_order": {"agree": 6, "disagree": 0}, "mean_difference": -25.7, "mean_absolute_difference_as_percent_of_the_mean_size": 16.1, "mean_absolute_difference_in_changes_between_members_as_percent_of_their_mean_size": 10.2}, "HSE06 against r²SCAN+rVV10": {"on_each_member's_sign": {"agree": 4, "disagree": 0}, "on_each_pair's_order": {"agree": 6, "disagree": 0}, "mean_difference": 0.65, "mean_absolute_difference_as_percent_of_the_mean_size": 1.3, "mean_absolute_difference_in_changes_between_members_as_percent_of_their_mean_size": 5.0}}}, {"quantity": "the barrier on the lowest free path found, in meV per formula unit", "methods_and_checks": ["DFT, from structures that the learned potential PET-MAD proposed. Each semilocal functional has its own relaxations, and any other method is a single point on those of r²SCAN+rVV10. A barrier is its top over the starting state, so it leaves out the larger climb from any lower structure on the way. On a free path the rows of atoms needn't reverse in step, so its barrier depends on the cell's size. The main method is r²SCAN+rVV10. The other methods have only the saddle that is highest in the main one. Barriers have no measured values. The nearest checks against measurements follow, for r²SCAN+rVV10. The steepest slope of a uniform reversal's energy against its polarisation, in stress-free cells, against alloy films' coercive fields: 4.0 times as large on 9 values (mark 50%). This missed our marks. In clamped AlScN it's 6 times. Films switch by nuclei and moving walls. That slope's relative changes, against those of coercive fields: the changes are 39% off; 12 of 14 go the right way. This met our marks."], "members": [{"member": "n = 0 (Al48N48)", "r²SCAN+rVV10": 95.0, "r²SCAN": 91.4, "PBEsol": 92.5, "LDA": 96.0, "HSE06": 92.0}, {"member": "n = 1 (Al45Mg3N47)", "r²SCAN+rVV10": 80.3, "r²SCAN": 77.1, "PBEsol": 78.7, "LDA": 81.7, "HSE06": 77.8}, {"member": "n = 2 (Al42Mg6N46)", "r²SCAN+rVV10": 72.0, "r²SCAN": 69.6, "PBEsol": 70.5, "LDA": 73.1, "HSE06": 70.3}, {"member": "n = 3 (Al39Mg9N45)", "r²SCAN+rVV10": 70.1, "r²SCAN": 67.5, "PBEsol": 68.4, "LDA": 70.9, "HSE06": 67.8}], "agreement": {"margin": 2.0, "all methods": {"on_each_member's_sign": {"agree": 4, "disagree": 0}, "on_each_pair's_order": {"agree": 5, "disagree": 0, "too_close_to_tell": 1}}, "r²SCAN against r²SCAN+rVV10": {"on_each_member's_sign": {"agree": 4, "disagree": 0}, "on_each_pair's_order": {"agree": 5, "disagree": 0, "too_close_to_tell": 1}, "mean_difference": -2.95, "mean_absolute_difference_as_percent_of_the_mean_size": 3.7, "mean_absolute_difference_in_changes_between_members_as_percent_of_their_mean_size": 5.1}, "PBEsol against r²SCAN+rVV10": {"on_each_member's_sign": {"agree": 4, "disagree": 0}, "on_each_pair's_order": {"agree": 5, "disagree": 0, "too_close_to_tell": 1}, "mean_difference": -1.82, "mean_absolute_difference_as_percent_of_the_mean_size": 2.3, "mean_absolute_difference_in_changes_between_members_as_percent_of_their_mean_size": 3.7}, "LDA against r²SCAN+rVV10": {"on_each_member's_sign": {"agree": 4, "disagree": 0}, "on_each_pair's_order": {"agree": 5, "disagree": 0, "too_close_to_tell": 1}, "mean_difference": 1.08, "mean_absolute_difference_as_percent_of_the_mean_size": 1.4, "mean_absolute_difference_in_changes_between_members_as_percent_of_their_mean_size": 2.3}, "HSE06 against r²SCAN+rVV10": {"on_each_member's_sign": {"agree": 4, "disagree": 0}, "on_each_pair's_order": {"agree": 5, "disagree": 0, "too_close_to_tell": 1}, "mean_difference": -2.38, "mean_absolute_difference_as_percent_of_the_mean_size": 3.0, "mean_absolute_difference_in_changes_between_members_as_percent_of_their_mean_size": 4.9}}}, {"quantity": "the polarisation that reverses by the layered hexagonal structure, in μC/cm²", "methods_and_checks": ["DFT, from structures that the learned potential PET-MAD proposed. Each semilocal functional has its own relaxations, and any other method is a single point on those of r²SCAN+rVV10. The nearest checks against measurements follow, for r²SCAN+rVV10. The polarisation, against the remanent one of AlScN, AlBN, AlYN, AlGdN, GaScN and ZnMgO films: 7% off on 15 values (mark 10%); the changes are 37% off; 6 of 6 go the right way. This met our marks."], "members": [{"member": "n = 0 (Al48N48)", "r²SCAN+rVV10": 135.0, "r²SCAN": 134.7, "PBEsol": 133.8, "LDA": 136.0}, {"member": "n = 1 (Al45Mg3N47)", "r²SCAN+rVV10": 127.4, "r²SCAN": 127.3, "PBEsol": 126.3, "LDA": 128.4}, {"member": "n = 2 (Al42Mg6N46)", "r²SCAN+rVV10": 120.4, "r²SCAN": 120.4}, {"member": "n = 3 (Al39Mg9N45)", "r²SCAN+rVV10": 111.3, "r²SCAN": 111.4, "PBEsol": 110.3, "LDA": 112.0}], "agreement": {"margin": 0.3, "all methods": {"on_each_member's_sign": {"agree": 4, "disagree": 0}, "on_each_pair's_order": {"agree": 6, "disagree": 0}}, "r²SCAN against r²SCAN+rVV10": {"on_each_member's_sign": {"agree": 4, "disagree": 0}, "on_each_pair's_order": {"agree": 6, "disagree": 0}, "mean_difference": -0.075, "mean_absolute_difference_as_percent_of_the_mean_size": 0.1, "mean_absolute_difference_in_changes_between_members_as_percent_of_their_mean_size": 1.7}, "PBEsol against r²SCAN+rVV10": {"on_each_member's_sign": {"agree": 3, "disagree": 0}, "on_each_pair's_order": {"agree": 3, "disagree": 0}, "mean_difference": -1.1, "mean_absolute_difference_as_percent_of_the_mean_size": 0.9, "mean_absolute_difference_in_changes_between_members_as_percent_of_their_mean_size": 0.8}, "LDA against r²SCAN+rVV10": {"on_each_member's_sign": {"agree": 3, "disagree": 0}, "on_each_pair's_order": {"agree": 3, "disagree": 0}, "mean_difference": 0.9, "mean_absolute_difference_as_percent_of_the_mean_size": 0.7, "mean_absolute_difference_in_changes_between_members_as_percent_of_their_mean_size": 1.3}}}]}